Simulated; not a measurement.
{"formula": "ZnS", "space_group": "P3m1", "property": "band gap", "method": {"name": "HSE06, without phonons or spin–orbit coupling, but for the values that name the coupling", "program": "dft", "known_error": "In our tests on 150 semiconductors to which it gave 1 to 4 eV, HSE06 missed the measured gap by 0.3 eV on average, and was up to about 1 eV too narrow in ionic ones."}, "structure": {"cell": {"a": 3.81, "c": 56.044}, "sites": [["Zn", "1a", 0, 0, 0], ["Zn", "1a", 0, 0, 0.1112], ["Zn", "1a", 0, 0, 0.2778], ["Zn", "1a", 0, 0, 0.4443], ["Zn", "1a", 0, 0, 0.5556], ["Zn", "1a", 0, 0, 0.7778], ["Zn", "1b", "1/3", "2/3", 0.0556], ["Zn", "1b", "1/3", "2/3", 0.2222], ["Zn", "1b", "1/3", "2/3", 0.3888], ["Zn", "1b", "1/3", "2/3", 0.6111], ["Zn", "1b", "1/3", "2/3", 0.7223], ["Zn", "1b", "1/3", "2/3", 0.8889], ["Zn", "1c", "2/3", "1/3", 0.1667], ["Zn", "1c", "2/3", "1/3", 0.3333], ["Zn", "1c", "2/3", "1/3", 0.4999], ["Zn", "1c", "2/3", "1/3", 0.6667], ["Zn", "1c", "2/3", "1/3", 0.8333], ["Zn", "1c", "2/3", "1/3", 0.9445], ["S", "1a", 0, 0, 0.0416], ["S", "1a", 0, 0, 0.1528], ["S", "1a", 0, 0, 0.3194], ["S", "1a", 0, 0, 0.486], ["S", "1a", 0, 0, 0.5972], ["S", "1a", 0, 0, 0.8194], ["S", "1b", "1/3", "2/3", 0.0973], ["S", "1b", "1/3", "2/3", 0.2639], ["S", "1b", "1/3", "2/3", 0.4305], ["S", "1b", "1/3", "2/3", 0.6527], ["S", "1b", "1/3", "2/3", 0.7639], ["S", "1b", "1/3", "2/3", 0.9306], ["S", "1c", "2/3", "1/3", 0.2084], ["S", "1c", "2/3", "1/3", 0.3749], ["S", "1c", "2/3", "1/3", 0.5416], ["S", "1c", "2/3", "1/3", 0.7084], ["S", "1c", "2/3", "1/3", 0.8749], ["S", "1c", "2/3", "1/3", 0.9861]], "relaxed_in": "r²SCAN", "starting_structure": "a calculated one from the Materials Project"}, "values": {"band_gap_eV": 3.39, "gap_type": "direct", "valence_top_at": "Γ", "conduction_bottom_at": "Γ", "least_direct_gap_eV": 3.39, "band_gap_with_spin_orbit_eV": 3.37}, "measured": ["Measured on ZnS (phase not stated): band gap 3.7 eV (0 K).", "Measured on ZnS (zincblende, F-43m): band gap 3.66 eV (300 K, direct).", "Measured on ZnS (phase not stated): band gap 3.66 eV (direct, bulk).", "Measured on ZnS (zincblende, F-43m): band gap 3.8 eV (direct).", "Measured on ZnS (sphalerite, F-43m): band gap 3.67 eV.", "Measured on ZnS (sphalerite, F-43m): band gap 3.6 eV."], "ground_state": {"method": "r²SCAN", "program": "dft", "energy_above_hull_meV_per_atom": 0, "band_gap_eV": 2.72, "magnetic_order": "none"}, "notes_on_the_results": {"notes": ["The gap with spin–orbit coupling is HSE06's, less the 0.02 eV that the coupling takes from the gap in r²SCAN on this structure."]}, "run_times": {"this_property": ["HSE06 single point with band energies (36 atoms, 36 k-points, bands at 1 k-point): 47 s on 32 vCPUs (AMD EPYC).", "r²SCAN+SOC single point with band energies (36 atoms, 36 k-points, with a search for the band edges over many further k-points): 3.4 min on 16 vCPUs (AMD EPYC).", "Together these used 80 vCPU-minutes.", "Of these, the runs added for a study of the band edges with spin–orbit coupling (methods run: r²SCAN+SOC) used 55 vCPU-minutes.", "A calculation may also rest on runs that weren't added for it."]}}